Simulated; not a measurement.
{"formula": "Cs2Cu3TiF12", "space_group": "P2_1/c", "property": "altermagnetism and spin splitting", "method": {"name": "r²SCAN+U (U = 3 eV on Cu and 1.4 eV on Ti)", "program": "dft", "known_error": "Its classing of a given order agreed with a second analysis for all 137 antiferromagnets in our tests, and r²SCAN overstated the largest splitting by 40% in the one metal that we set against photoemission (Yang et al., arXiv:2405.12575)."}, "notes": ["These values belong to the calculated collinear order, which may well not be the real one, and another order would have others.", "The remaining notes are on the crystal's structure and ground state.", "In our tests on five chlorides and bromides, the gap in r²SCAN with a U was up to 1.5 eV too narrow. We have tested no fluoride, whose gap may be several eV too narrow.", "r²SCAN+U can choose the wrong magnetic order, or give one to a crystal that really has none."], "values": {"is_altermagnet": true, "largest_spin_moment_within_a_sphere_μB": 0.8, "wave_type": "d", "mean_splitting_in_the_top_1_eV_of_filled_states_eV": 0.011, "mean_splitting_in_the_bottom_1_eV_of_empty_states_eV": 0.002, "largest_splitting_in_those_filled_states_eV": 0.072, "is_clearly_below_other_sorts_of_order": false, "best_other_order_less_best_altermagnet_meV_per_magnetic_atom": null}, "structure": {"cell": {"a": 7.783, "b": 7.041, "c": 12.23, "beta": 122.15}, "sites": [["Cs", "4e", 0.3405, 0.004, 0.6151], ["Cu", "2a", 0, 0, 0], ["Cu", "4e", 0.0125, 0.2249, 0.2584], ["Ti", "2b", 0.5, 0, 0], ["F", "4e", 0.0308, 0.7149, 0.6052], ["F", "4e", 0.0631, 0.5304, 0.8193], ["F", "4e", 0.0994, 0.1703, 0.1423], ["F", "4e", 0.3334, 0.5455, 0.5651], ["F", "4e", 0.3323, 0.6508, 0.3551], ["F", "4e", 0.3522, 0.2183, 0.9126]], "relaxed_in": "r²SCAN+U (U = 3 eV on Cu and 1.4 eV on Ti)", "starting_structure": "a calculated one from the Materials Project"}, "ground_state": {"method": "r²SCAN+U", "program": "dft", "energy_above_hull_meV_per_atom": 0, "magnetic_order": "antiferromagnetic"}, "notes_on_the_results": {"notes": ["In the calculated order, spins are parallel out to 3.49 Å, and opposed in all of the Cu2–Cu2 pairs at 3.53 Å and in all of the Cu1–Cu2 pairs at 3.58 Å. An element's sites are numbered as they come in the structure. The real crystal's pattern can be another.", "It is an altermagnet, of d-wave type. No translation or inversion takes one spin's atoms to the other's, but a twofold screw rotation does. So the two spins' bands are split, with a sign that changes across two surfaces through Γ. Of the orders that were searched, the best that isn't an altermagnet came out no higher than it. That compares the best order of each sort on the structure and k-points of the search's rougher runs, and so leaves out what each gains by relaxing. The two oppose about the same shares of the near pairs of spins, so a list of orders by those shares may show them as one. An order that alternates from cell to cell is no altermagnet. For each of the 7 distinct ways to double the cell, the one that is most like this order was also run, with no atom moved from this order's own relaxed structure. The lowest of those, which alternates across the (100) planes, lies within 0.5 meV per Cu of it, which is too close to rank.", "The splittings leave out spin–orbit coupling, and are between each band and the same band of the other spin at its k-point. A mean splitting is over a mesh of 251 k-points that is skewed to keep off the planes where symmetry allows no splitting. The largest splitting found in the top 1 eV of the filled states is 0.072 eV, between −0.27 and −0.20 eV from the valence top, at a point near k = (0.31, 0.25, −0.48). Bands are paired in order of energy, which understates a splitting where they cross. Here k is in the reciprocal axes of the conventional cell."]}, "run_times": {"this_property": ["r²SCAN+U single point with band energies (36 atoms, 72 k-points, bands at 125 k-points, spin-polarised): 2.5 min on 16 vCPUs (AMD EPYC).", "r²SCAN+U single point, 8 runs (spin-polarised): from 30 s (36 atoms, 32 k-points) to 1.8 min (72 atoms, 16 k-points) on 16 vCPUs (AMD EPYC), summing to 11 min.", "Together these used 3.6 vCPU-hours."]}}